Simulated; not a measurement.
{"material": "amorphous Zn₀.₆Al₀.₄O₁.₂ on Si₃Ge", "family": "amorphous insulators on silicon, germanium and other cubic channels", "design": {"channel": "Si3Ge", "host": "Zn", "guest": "Al", "share": 0.4, "nitrogen": 0}, "what": "one periodic stack of amorphous Zn₀.₆Al₀.₄O₁.₂ and Si₃Ge(001), with two interfaces", "formula": "Al28Zn42Ge24O100Si64", "method": "A stack is periodic, with two abrupt interfaces on Si₃Ge(001), and has no native oxide, interlayer, hydrogen or fixed charge. The insulator has just enough extra anions to take the electrons of the faces' cut bonds. The channel is an unstrained, ordered cell of eight atoms, and not a random alloy. The insulator was melted and quenched between the faces by the learned potential PET-MAD, with every mass set to 25 u, under restraints that keep the channel whole, its back bonds free of anions, the anions apart and the film unpolarised. Then r²SCAN relaxed it for up to about eight steps at one k-point, with the channel's inner planes held, and lined up the two sides by the potentials at their atoms. The insulator's edges are medians over 6 cells of the glass alone, which PET-MAD quenched and r²SCAN relaxed. They are from PBE0 with 1/ε∞ of exact exchange, in one snapshot of PET-MAD's zero-point and 300 K vibrations. The channel's edges are HSE06's at r²SCAN's lattice, with the valence edge raised as spin–orbit coupling raises r²SCAN's. The code is our DFT code, but for the channel's lattice and spin–orbit shift and the glass's ε∞, which are VASP's.", "check_against_measurements": {"summary": "This method failed its check, against internal photoemission from one group on 12 channels and photoemission from seven groups on silicon. Between channels, a change in the insulator's conduction edge over the channel's valence edge was 0.68 eV off (root mean square), where 0.5 was allowed and predicting no change gives 0.70. A change of insulator was 0.69 eV off for electrons, against 0.64, and 0.87 for holes, against 0.92. Without silica, both were about twice as far off as predicting no change. Against internal photoemission, the conduction edges of insulators other than silica lay 0.5 eV too low on silicon, on average, and 0.5 eV too high on germanium. Barriers for holes were 0.7 eV too high on average, and Al₂O₃'s and HfO₂'s on silicon 0.9 to 2.3 eV too high. Nine of the alloy channels weren't compared, SiGe among them. The channel's gap, which the barrier for electrons subtracts, is unchecked, as are the density, the permittivity and the bonds.", "properties": {}}, "caveats": ["The potential feels no long-range field, and it sets where the ions near the interface end up, and so the interface's dipole. Melting eight pairs again in r²SCAN moved their mean barriers by up to 0.7 eV, and the standard errors leave that out.", "A stack has a gap if r²SCAN gives it over 0.3 eV at its one k-point. The others are averaged in, and the mean is unsound if they are the majority.", "By our own rule, a cell is partly crystallised if its cations' strongest Bragg peak is over half a perfect crystal's. Glassy ones have 0.15 to 0.4 of it, and some lie between.", "The hybrid's gaps of these glasses can miss those of real films by about 2 eV either way. Silica's is 9.9 eV against a measured 8.9 (Afanas'ev and Stesmans, 2000)."], "this_stack": {"electron_barrier_ev": -0.366, "hole_barrier_ev": 4.188, "r2scan_gap_at_one_k_point_ev": 0.123}, "mean_of_all_stacks": {"electron_barrier_ev": -0.019, "hole_barrier_ev": 3.842, "percent_with_a_gap": 50.0}, "partly_crystallised": false, "strongest_bragg_peak_of_the_cations": 0.193, "mean_atom_of_the_channel_faces": {"bonds_to_insulator_anions": 2.188, "bonds_to_insulator_cations": 0.188, "bonds_along_the_face": 0.0, "share_with_under_four_bonds": 0.0}, "largest_force_left_ev_angstrom": 0.213, "quench_ps": 15.3, "structure_from_learned_potential": {"lattice_angstrom": [[10.99, 0.0, 0.0], [0.0, 10.99, 0.0], [0.0, 0.0, 33.63]], "sites_fractional": [["Si", 0.9761, 0.9771, 0.4133], ["Si", 0.2619, 0.2653, 0.4051], ["Si", 0.9874, 0.4665, 0.4078], ["Si", 0.284, 0.7673, 0.4102], ["Si", 0.484, 0.9791, 0.407], ["Si", 0.789, 0.2528, 0.4144], ["Si", 0.5417, 0.525, 0.4075], ["Si", 0.7577, 0.766, 0.4149], ["Ge", 0.1292, 0.3761, 0.3642], ["Si", 0.384, 0.1299, 0.3679], ["Ge", 0.1284, 0.8726, 0.3731], ["Si", 0.3879, 0.6262, 0.3689], ["Ge", 0.6366, 0.3619, 0.3727], ["Si", 0.8864, 0.1221, 0.3689], ["Ge", 0.6311, 0.8733, 0.3688], ["Si", 0.8809, 0.6299, 0.3742], ["Si", 0.0017, 0.2479, 0.3261], ["Ge", 0.2503, 0.0031, 0.3286], ["Si", 0.0024, 0.7491, 0.3297], ["Ge", 0.2566, 0.5081, 0.3265], ["Si", 0.5061, 0.2519, 0.3275], ["Ge", 0.7531, 0.0041, 0.3275], ["Si", 0.5043, 0.7518, 0.3267], ["Ge", 0.7551, 0.5024, 0.3298], ["Si", 0.1236, 0.1264, 0.2859], ["Si", 0.3764, 0.3736, 0.2859], ["Si", 0.1236, 0.6264, 0.2859], ["Si", 0.3764, 0.8736, 0.2859], ["Si", 0.6236, 0.1264, 0.2859], ["Si", 0.8764, 0.3736, 0.2859], ["Si", 0.6236, 0.6264, 0.2859], ["Si", 0.8764, 0.8736, 0.2859], ["Si", 0.9986, 0.0014, 0.246], ["Si", 0.2514, 0.2486, 0.246], ["Si", 0.9986, 0.5014, 0.246], ["Si", 0.2514, 0.7486, 0.246], ["Si", 0.4986, 0.0014, 0.246], ["Si", 0.7514, 0.2486, 0.246], ["Si", 0.4986, 0.5014, 0.246], ["Si", 0.7514, 0.7486, 0.246], ["Ge", 0.1236, 0.3736, 0.2052], ["Si", 0.3764, 0.1264, 0.2052], ["Ge", 0.1236, 0.8736, 0.2052], ["Si", 0.3764, 0.6264, 0.2052], ["Ge", 0.6236, 0.3736, 0.2052], ["Si", 0.8764, 0.1264, 0.2052], ["Ge", 0.6236, 0.8736, 0.2052], ["Si", 0.8764, 0.6264, 0.2052], ["Si", 0.9986, 0.2486, 0.1634], ["Ge", 0.2514, 0.0014, 0.1634], ["Si", 0.9986, 0.7486, 0.1634], ["Ge", 0.2514, 0.5014, 0.1634], ["Si", 0.4986, 0.2486, 0.1634], ["Ge", 0.7514, 0.0014, 0.1634], ["Si", 0.4986, 0.7486, 0.1634], ["Ge", 0.7514, 0.5014, 0.1634], ["Si", 0.1236, 0.1264, 0.1226], ["Si", 0.3764, 0.3736, 0.1226], ["Si", 0.1236, 0.6264, 0.1226], ["Si", 0.3764, 0.8736, 0.1226], ["Si", 0.6236, 0.1264, 0.1226], ["Si", 0.8764, 0.3736, 0.1226], ["Si", 0.6236, 0.6264, 0.1226], ["Si", 0.8764, 0.8736, 0.1226], ["Si", 0.9982, 0.0055, 0.0789], ["Si", 0.2488, 0.2513, 0.0813], ["Si", 0.003, 0.4985, 0.0826], ["Si", 0.2507, 0.7486, 0.0816], ["Si", 0.4965, 0.0096, 0.082], ["Si", 0.7534, 0.2467, 0.0815], ["Si", 0.4999, 0.5031, 0.0829], ["Si", 0.7471, 0.7504, 0.0836], ["Ge", 0.1085, 0.3584, 0.0394], ["Si", 0.3778, 0.1332, 0.0381], ["Ge", 0.1088, 0.8563, 0.0397], ["Si", 0.3843, 0.6343, 0.0404], ["Ge", 0.5953, 0.3453, 0.0455], ["Si", 0.8844, 0.1424, 0.0338], ["Ge", 0.622, 0.8812, 0.0434], ["Si", 0.8654, 0.6182, 0.0453], ["Si", 0.927, 0.2774, 0.9762], ["Ge", 0.2501, 0.9853, 0.0038], ["Si", 0.9574, 0.7459, 0.9987], ["Ge", 0.2655, 0.4829, 0.0062], ["Si", 0.4496, 0.2611, 0.9837], ["Ge", 0.7699, 0.9786, 0.9995], ["Si", 0.4833, 0.7881, 0.9992], ["Ge", 0.7277, 0.4813, 0.0109], ["Al", 0.4725, 0.8293, 0.5465], ["Zn", 0.512, 0.0493, 0.8672], ["Al", 0.0632, 0.8614, 0.8246], ["O", 0.5842, 0.9535, 0.7589], ["O", 0.5967, 0.2043, 0.8831], ["O", 0.5678, 0.499, 0.7417], ["O", 0.1459, 0.0285, 0.5748], ["Zn", 0.1201, 0.18, 0.8298], ["Al", 0.6306, 0.6725, 0.575], ["O", 0.6725, 0.9064, 0.654], ["Zn", 0.8096, 0.7518, 0.8571], ["O", 0.1908, 0.7802, 0.6639], ["O", 0.6699, 0.5659, 0.9701], ["Zn", 0.1762, 0.0464, 0.7638], ["Zn", 0.3049, 0.4163, 0.6779], ["O", 0.8638, 0.1254, 0.6719], ["Zn", 0.1258, 0.348, 0.7456], ["O", 0.7311, 0.0803, 0.5995], ["O", 0.704, 0.9891, 0.9486], ["O", 0.1089, 0.0109, 0.8156], ["O", 0.8715, 0.1937, 0.9385], ["Zn", 0.7146, 0.8526, 0.7677], ["O", 0.8535, 0.6988, 0.6547], ["O", 0.5335, 0.7935, 0.5946], ["O", 0.4228, 0.7069, 0.9017], ["O", 0.2869, 0.7223, 0.7382], ["Al", 0.9165, 0.654, 0.7784], ["O", 0.4459, 0.2471, 0.5049], ["O", 0.8721, 0.859, 0.9836], ["Al", 0.3095, 0.7104, 0.7891], ["O", 0.4122, 0.5544, 0.6732], ["O", 0.524, 0.286, 0.5834], ["O", 0.7986, 0.4036, 0.8234], ["O", 0.9644, 0.8177, 0.7854], ["O", 0.2064, 0.7922, 0.9161], ["Zn", 0.8438, 0.2204, 0.7196], ["O", 0.1462, 0.5353, 0.5216], ["O", 0.5149, 0.3537, 0.8078], ["Zn", 0.57, 0.1075, 0.576], ["O", 0.4515, 0.0289, 0.6105], ["O", 0.9464, 0.1468, 0.544], ["Zn", 0.2365, 0.3568, 0.8877], ["O", 0.1818, 0.7555, 0.8183], ["Al", 0.8987, 0.7295, 0.6061], ["O", 0.5959, 0.3872, 0.6643], ["O", 0.6391, 0.6359, 0.4173], ["Zn", 0.1265, 0.9018, 0.6213], ["Al", 0.5079, 0.2575, 0.6811], ["Zn", 0.3064, 0.6118, 0.5286], ["O", 0.9678, 0.8249, 0.8658], ["Zn", 0.8716, 0.0041, 0.5723], ["O", 0.4728, 0.2579, 0.733], ["O", 0.1199, 0.2521, 0.5053], ["Zn", 0.3091, 0.1381, 0.6217], ["Zn", 0.4215, 0.0796, 0.4909], ["O", 0.9889, 0.5547, 0.8136], ["Al", 0.5116, 0.3212, 0.911], ["Al", 0.3965, 0.3096, 0.552], ["O", 0.7174, 0.7819, 0.4646], ["Zn", 0.5637, 0.6115, 0.924], ["O", 0.9715, 0.6988, 0.5082], ["O", 0.4269, 0.8089, 0.8049], ["Zn", 0.7003, 0.1598, 0.9309], ["O", 0.3185, 0.5573, 0.8095], ["O", 0.0574, 0.4882, 0.4511], ["O", 0.77, 0.3391, 0.5999], ["Zn", 0.3838, 0.2106, 0.7838], ["Al", 0.5734, 0.35, 0.7588], ["O", 0.0503, 0.3261, 0.953], ["Zn", 0.2267, 0.9316, 0.5377], ["O", 0.3989, 0.3989, 0.9889], ["O", 0.2546, 0.0299, 0.4922], ["Zn", 0.8892, 0.5643, 0.6947], ["O", 0.8274, 0.5367, 0.7523], ["O", 0.9934, 0.6761, 0.9575], ["Al", 0.8382, 0.3891, 0.7727], ["O", 0.637, 0.6725, 0.6914], ["Zn", 0.52, 0.7546, 0.8518], ["O", 0.9565, 0.8787, 0.6039], ["O", 0.4029, 0.4001, 0.8777], ["O", 0.5575, 0.5912, 0.8322], ["Zn", 0.1567, 0.6453, 0.7074], ["Al", 0.1114, 0.1891, 0.5624], ["O", 0.8409, 0.398, 0.9804], ["O", 0.3195, 0.7836, 0.5411], ["Zn", 0.7734, 0.5195, 0.9259], ["O", 0.7664, 0.7175, 0.8004], ["O", 0.326, 0.3521, 0.438], ["Zn", 0.0486, 0.5052, 0.9373], ["O", 0.195, 0.0509, 0.9598], ["O", 0.0328, 0.2931, 0.5986], ["O", 0.7946, 0.9627, 0.5186], ["O", 0.0635, 0.9692, 0.7233], ["Al", 0.5171, 0.901, 0.6326], ["O", 0.2686, 0.2392, 0.5728], ["O", 0.5388, 0.03, 0.449], ["O", 0.2129, 0.5395, 0.9602], ["O", 0.379, 0.9922, 0.9045], ["Zn", 0.829, 0.7927, 0.5137], ["O", 0.8835, 0.3675, 0.4206], ["Zn", 0.648, 0.5932, 0.7826], ["Al", 0.9707, 0.8445, 0.7339], ["Al", 0.4194, 0.3839, 0.4782], ["O", 0.1602, 0.5114, 0.8842], ["Zn", 0.1538, 0.5865, 0.8334], ["Al", 0.2831, 0.1097, 0.9216], ["O", 0.5183, 0.9745, 0.5296], ["O", 0.5575, 0.7024, 0.5274], ["O", 0.5819, 0.2679, 0.9598], ["O", 0.2081, 0.2267, 0.7783], ["O", 0.4345, 0.8777, 0.6764], ["O", 0.7828, 0.7199, 0.569], ["Al", 0.4411, 0.4813, 0.8328], ["Zn", 0.877, 0.3048, 0.5574], ["O", 0.6038, 0.8981, 0.8752], ["O", 0.8706, 0.8757, 0.4208], ["O", 0.3398, 0.9968, 0.7442], ["O", 0.9998, 0.6076, 0.5918], ["Zn", 0.092, 0.6614, 0.4701], ["O", 0.19, 0.1877, 0.887], ["Zn", 0.0126, 0.2351, 0.9036], ["O", 0.8163, 0.8594, 0.7195], ["O", 0.3654, 0.2662, 0.659], ["Al", 0.7223, 0.0605, 0.6504], ["O", 0.1684, 0.1724, 0.4256], ["O", 0.3651, 0.8693, 0.9794], ["O", 0.5151, 0.4948, 0.4561], ["Zn", 0.0373, 0.7833, 0.9149], ["O", 0.013, 0.3036, 0.8509], ["O", 0.9939, 0.6827, 0.7281], ["Zn", 0.8839, 0.2804, 0.6377], ["Al", 0.6223, 0.3896, 0.6093], ["O", 0.6207, 0.4432, 0.9009], ["Zn", 0.5108, 0.0048, 0.7099], ["Al", 0.0759, 0.4046, 0.4968], ["Al", 0.5618, 0.5346, 0.6896], ["O", 0.2416, 0.707, 0.4518], ["O", 0.9139, 0.5005, 0.8966], ["Zn", 0.268, 0.6221, 0.9132], ["O", 0.9407, 0.4352, 0.5251], ["O", 0.602, 0.5381, 0.5967], ["Zn", 0.0237, 0.4587, 0.6208], ["O", 0.009, 0.0332, 0.4589], ["O", 0.5592, 0.7827, 0.9573], ["Zn", 0.6575, 0.3471, 0.8504], ["O", 0.7277, 0.7145, 0.905], ["O", 0.3792, 0.4532, 0.5251], ["Al", 0.7409, 0.782, 0.6796], ["O", 0.7678, 0.1885, 0.4567], ["O", 0.3849, 0.8734, 0.4201], ["O", 0.1885, 0.0441, 0.6555], ["Al", 0.1413, 0.1216, 0.4726], ["O", 0.9363, 0.4197, 0.6684], ["Al", 0.4424, 0.9534, 0.784], ["Al", 0.6609, 0.8529, 0.9225], ["Al", 0.999, 0.5781, 0.5409], ["Zn", 0.2549, 0.9211, 0.6957], ["Zn", 0.8723, 0.1029, 0.4919], ["Zn", 0.6512, 0.9555, 0.4857], ["Zn", 0.5973, 0.6503, 0.4757], ["Al", 0.3521, 0.8462, 0.9239], ["O", 0.7217, 0.2957, 0.7525], ["Zn", 0.3679, 0.7156, 0.6843], ["O", 0.4346, 0.0768, 0.8165], ["O", 0.3803, 0.2304, 0.9378], ["O", 0.9591, 0.3005, 0.7542], ["O", 0.1745, 0.4678, 0.7095], ["Al", 0.936, 0.4432, 0.8493], ["O", 0.6021, 0.1275, 0.6777], ["Zn", 0.0321, 0.0655, 0.6754]]}, "structure_after_r2scan": {"lattice_angstrom": [[10.99, 0.0, 0.0], [0.0, 10.99, 0.0], [0.0, 0.0, 33.63]], "sites_fractional": [["Si", 0.9667, 0.9724, 0.4124], ["Si", 0.2524, 0.2616, 0.4045], ["Si", 0.9807, 0.4663, 0.4066], ["Si", 0.2777, 0.7637, 0.4109], ["Si", 0.4747, 0.9773, 0.4066], ["Si", 0.7824, 0.2542, 0.4132], ["Si", 0.5334, 0.5215, 0.4066], ["Si", 0.7491, 0.7625, 0.414], ["Ge", 0.1234, 0.3754, 0.3637], ["Si", 0.3782, 0.1291, 0.3681], ["Ge", 0.123, 0.8699, 0.3738], ["Si", 0.3813, 0.6244, 0.3691], ["Ge", 0.6307, 0.3604, 0.3727], ["Si", 0.8811, 0.1207, 0.3692], ["Ge", 0.624, 0.8734, 0.3688], ["Si", 0.8756, 0.6286, 0.3742], ["Si", 0.9983, 0.245, 0.3257], ["Ge", 0.2472, 0.0004, 0.3286], ["Si", 0.999, 0.7469, 0.3294], ["Ge", 0.2538, 0.5058, 0.326], ["Si", 0.5027, 0.2491, 0.3273], ["Ge", 0.7504, 0.0022, 0.3271], ["Si", 0.5003, 0.7487, 0.3266], ["Ge", 0.7524, 0.4999, 0.3295], ["Si", 0.1236, 0.1264, 0.2859], ["Si", 0.3764, 0.3736, 0.2859], ["Si", 0.1236, 0.6264, 0.2859], ["Si", 0.3764, 0.8736, 0.2859], ["Si", 0.6236, 0.1264, 0.2859], ["Si", 0.8764, 0.3736, 0.2859], ["Si", 0.6236, 0.6264, 0.2859], ["Si", 0.8764, 0.8736, 0.2859], ["Si", 0.9986, 0.0014, 0.246], ["Si", 0.2514, 0.2486, 0.246], ["Si", 0.9986, 0.5014, 0.246], ["Si", 0.2514, 0.7486, 0.246], ["Si", 0.4986, 0.0014, 0.246], ["Si", 0.7514, 0.2486, 0.246], ["Si", 0.4986, 0.5014, 0.246], ["Si", 0.7514, 0.7486, 0.246], ["Ge", 0.1236, 0.3736, 0.2052], ["Si", 0.3764, 0.1264, 0.2052], ["Ge", 0.1236, 0.8736, 0.2052], ["Si", 0.3764, 0.6264, 0.2052], ["Ge", 0.6236, 0.3736, 0.2052], ["Si", 0.8764, 0.1264, 0.2052], ["Ge", 0.6236, 0.8736, 0.2052], ["Si", 0.8764, 0.6264, 0.2052], ["Si", 0.9986, 0.2486, 0.1634], ["Ge", 0.2514, 0.0014, 0.1634], ["Si", 0.9986, 0.7486, 0.1634], ["Ge", 0.2514, 0.5014, 0.1634], ["Si", 0.4986, 0.2486, 0.1634], ["Ge", 0.7514, 0.0014, 0.1634], ["Si", 0.4986, 0.7486, 0.1634], ["Ge", 0.7514, 0.5014, 0.1634], ["Si", 0.1236, 0.1264, 0.1226], ["Si", 0.3764, 0.3736, 0.1226], ["Si", 0.1236, 0.6264, 0.1226], ["Si", 0.3764, 0.8736, 0.1226], ["Si", 0.6236, 0.1264, 0.1226], ["Si", 0.8764, 0.3736, 0.1226], ["Si", 0.6236, 0.6264, 0.1226], ["Si", 0.8764, 0.8736, 0.1226], ["Si", 0.9977, 0.0042, 0.0788], ["Si", 0.2479, 0.2525, 0.0814], ["Si", 0.0037, 0.4975, 0.0827], ["Si", 0.2498, 0.7484, 0.0817], ["Si", 0.4973, 0.0085, 0.0821], ["Si", 0.7531, 0.2466, 0.0816], ["Si", 0.4977, 0.5027, 0.0826], ["Si", 0.7464, 0.7502, 0.0837], ["Ge", 0.1034, 0.3539, 0.0387], ["Si", 0.3746, 0.1296, 0.0385], ["Ge", 0.1057, 0.8528, 0.0397], ["Si", 0.3777, 0.6313, 0.0391], ["Ge", 0.5938, 0.343, 0.0454], ["Si", 0.8792, 0.1377, 0.0332], ["Ge", 0.6174, 0.8762, 0.0429], ["Si", 0.8634, 0.6156, 0.0456], ["Si", 0.918, 0.2688, 0.9762], ["Ge", 0.2445, 0.9837, 0.005], ["Si", 0.9555, 0.7419, 0.9993], ["Ge", 0.2613, 0.4763, 0.005], ["Si", 0.4512, 0.2592, 0.987], ["Ge", 0.766, 0.971, 0.9988], ["Si", 0.4763, 0.7852, 0.9993], ["Ge", 0.7234, 0.4819, 0.0118], ["Al", 0.4486, 0.8292, 0.5454], ["Zn", 0.492, 0.046, 0.866], ["Al", 0.0474, 0.8594, 0.8239], ["O", 0.5593, 0.9418, 0.7566], ["O", 0.5814, 0.1966, 0.8821], ["O", 0.5544, 0.4954, 0.7398], ["O", 0.1089, 0.025, 0.5724], ["Zn", 0.1162, 0.1796, 0.8322], ["Al", 0.6032, 0.6693, 0.5728], ["O", 0.647, 0.9021, 0.6528], ["Zn", 0.7981, 0.7451, 0.8568], ["O", 0.1348, 0.7905, 0.6654], ["O", 0.6631, 0.5543, 0.969], ["Zn", 0.1562, 0.0485, 0.7638], ["Zn", 0.2803, 0.4165, 0.6768], ["O", 0.8409, 0.1257, 0.6694], ["Zn", 0.113, 0.3519, 0.7461], ["O", 0.7152, 0.0861, 0.6013], ["O", 0.6982, 0.9823, 0.9477], ["O", 0.0973, 0.0092, 0.8165], ["O", 0.8599, 0.1915, 0.9368], ["Zn", 0.6947, 0.8495, 0.7678], ["O", 0.818, 0.6882, 0.6536], ["O", 0.5098, 0.7907, 0.5933], ["O", 0.4107, 0.7063, 0.9027], ["O", 0.2752, 0.7154, 0.7378], ["Al", 0.8984, 0.652, 0.7786], ["O", 0.429, 0.2444, 0.5047], ["O", 0.872, 0.8542, 0.9822], ["Al", 0.2915, 0.7024, 0.7894], ["O", 0.3923, 0.5496, 0.6746], ["O", 0.5057, 0.2813, 0.5823], ["O", 0.7802, 0.3951, 0.822], ["O", 0.946, 0.817, 0.7848], ["O", 0.1938, 0.7908, 0.9176], ["Zn", 0.8341, 0.2808, 0.7031], ["O", 0.1312, 0.5299, 0.5229], ["O", 0.4988, 0.3486, 0.8057], ["Zn", 0.5462, 0.1025, 0.5754], ["O", 0.4258, 0.0249, 0.6095], ["O", 0.9133, 0.1485, 0.5425], ["Zn", 0.2314, 0.3685, 0.9051], ["O", 0.1614, 0.7488, 0.8163], ["Al", 0.8668, 0.7198, 0.6051], ["O", 0.578, 0.3805, 0.6616], ["O", 0.6314, 0.6316, 0.417], ["Zn", 0.0872, 0.9062, 0.6219], ["Al", 0.4844, 0.2546, 0.6794], ["Zn", 0.2904, 0.6114, 0.5263], ["O", 0.9547, 0.8205, 0.8655], ["Zn", 0.8491, 0.9946, 0.5691], ["O", 0.4549, 0.256, 0.7314], ["O", 0.0969, 0.2495, 0.5051], ["Zn", 0.2824, 0.1374, 0.6215], ["Zn", 0.4048, 0.0774, 0.4896], ["O", 0.9681, 0.5512, 0.814], ["Al", 0.4965, 0.3125, 0.9108], ["Al", 0.3756, 0.3065, 0.5511], ["O", 0.704, 0.7781, 0.4641], ["Zn", 0.5643, 0.6101, 0.9234], ["O", 0.9654, 0.703, 0.5096], ["O", 0.4067, 0.8033, 0.805], ["Zn", 0.6897, 0.1514, 0.9298], ["O", 0.2997, 0.5492, 0.8086], ["O", 0.052, 0.4903, 0.4499], ["O", 0.7563, 0.35, 0.5932], ["Zn", 0.3694, 0.2121, 0.7843], ["Al", 0.5602, 0.3455, 0.7565], ["O", 0.0386, 0.3225, 0.9523], ["Zn", 0.1999, 0.9281, 0.5373], ["O", 0.4002, 0.3973, 0.9909], ["O", 0.2376, 0.0308, 0.4936], ["Zn", 0.8783, 0.5639, 0.6961], ["O", 0.8069, 0.5353, 0.7534], ["O", 0.9967, 0.6696, 0.9587], ["Al", 0.8226, 0.3823, 0.7715], ["O", 0.5937, 0.6782, 0.6904], ["Zn", 0.5029, 0.7494, 0.852], ["O", 0.9235, 0.8698, 0.6021], ["O", 0.3877, 0.3912, 0.8773], ["O", 0.5376, 0.5854, 0.831], ["Zn", 0.144, 0.6497, 0.7031], ["Al", 0.0864, 0.1875, 0.5609], ["O", 0.831, 0.3901, 0.9805], ["O", 0.2959, 0.7833, 0.5408], ["Zn", 0.758, 0.471, 0.9283], ["O", 0.7485, 0.7159, 0.8004], ["O", 0.3135, 0.3494, 0.4379], ["Zn", 0.0325, 0.5022, 0.9363], ["O", 0.1857, 0.0484, 0.9612], ["O", 0.0068, 0.2795, 0.5985], ["O", 0.7766, 0.9563, 0.517], ["O", 0.0399, 0.9723, 0.7249], ["Al", 0.4903, 0.8966, 0.6317], ["O", 0.2464, 0.2341, 0.5717], ["O", 0.5264, 0.0295, 0.4494], ["O", 0.2172, 0.5029, 0.9539], ["O", 0.3615, 0.9938, 0.9044], ["Zn", 0.8154, 0.7856, 0.5117], ["O", 0.8791, 0.3669, 0.4212], ["Zn", 0.6353, 0.5836, 0.7835], ["Al", 0.9515, 0.842, 0.7329], ["Al", 0.4065, 0.3819, 0.4776], ["O", 0.1423, 0.5125, 0.8845], ["Zn", 0.1347, 0.5795, 0.8335], ["Al", 0.2695, 0.1125, 0.9231], ["O", 0.5018, 0.9734, 0.5299], ["O", 0.5297, 0.7007, 0.5254], ["O", 0.5747, 0.2591, 0.9586], ["O", 0.194, 0.2272, 0.7782], ["O", 0.4072, 0.8743, 0.6754], ["O", 0.7554, 0.7145, 0.5664], ["Al", 0.4219, 0.4734, 0.8327], ["Zn", 0.8418, 0.3096, 0.5448], ["O", 0.5829, 0.8963, 0.8749], ["O", 0.8625, 0.8703, 0.422], ["O", 0.3172, 0.9898, 0.7429], ["O", 0.9629, 0.5935, 0.5916], ["Zn", 0.0804, 0.6628, 0.4692], ["O", 0.1782, 0.1957, 0.8892], ["Zn", 0.9995, 0.2357, 0.9021], ["O", 0.7945, 0.8495, 0.7184], ["O", 0.3418, 0.2663, 0.6577], ["Al", 0.6989, 0.0549, 0.6526], ["O", 0.1583, 0.1701, 0.4256], ["O", 0.3598, 0.8679, 0.9792], ["O", 0.5045, 0.4908, 0.4556], ["Zn", 0.024, 0.7815, 0.915], ["O", 0.9932, 0.2955, 0.8485], ["O", 0.9768, 0.6792, 0.7283], ["Zn", 0.8493, 0.2142, 0.6156], ["Al", 0.6045, 0.3876, 0.6067], ["O", 0.6061, 0.4329, 0.8998], ["Zn", 0.4807, 0.0052, 0.7096], ["Al", 0.0628, 0.4048, 0.495], ["Al", 0.544, 0.5245, 0.6877], ["O", 0.235, 0.7054, 0.4535], ["O", 0.8947, 0.4882, 0.8963], ["Zn", 0.2536, 0.623, 0.9129], ["O", 0.9229, 0.4394, 0.5205], ["O", 0.5769, 0.5359, 0.5956], ["Zn", 0.9431, 0.4365, 0.6179], ["O", 0.9967, 0.0287, 0.4585], ["O", 0.5542, 0.7765, 0.958], ["Zn", 0.6402, 0.3374, 0.8492], ["O", 0.7111, 0.7146, 0.903], ["O", 0.3638, 0.4512, 0.5244], ["Al", 0.7122, 0.777, 0.6792], ["O", 0.7548, 0.1952, 0.4565], ["O", 0.3778, 0.871, 0.4214], ["O", 0.1605, 0.0462, 0.6548], ["Al", 0.126, 0.12, 0.4719], ["O", 0.8758, 0.4147, 0.669], ["Al", 0.4197, 0.9468, 0.7833], ["Al", 0.6462, 0.8507, 0.9214], ["Al", 0.9851, 0.5762, 0.5405], ["Zn", 0.2302, 0.9133, 0.6932], ["Zn", 0.8539, 0.0939, 0.4885], ["Zn", 0.6325, 0.9469, 0.485], ["Zn", 0.5797, 0.6492, 0.4741], ["Al", 0.3392, 0.8469, 0.9241], ["O", 0.7084, 0.2963, 0.7474], ["Zn", 0.4, 0.711, 0.6976], ["O", 0.417, 0.0725, 0.8146], ["O", 0.368, 0.2331, 0.9397], ["O", 0.946, 0.3087, 0.7495], ["O", 0.1464, 0.4699, 0.7064], ["Al", 0.9175, 0.4352, 0.8486], ["O", 0.572, 0.1207, 0.6758], ["Zn", 0.0076, 0.0713, 0.6788]]}, "definitions": "The barrier for holes is the channel's valence edge less the insulator's, and that for electrons is the insulator's conduction edge less the channel's. By our own rule, the glass's valence edge passes over one filled level for every 20 anions, which in oxides usually puts it 0.2 to 0.7 eV under the highest, and with nitrogen can put it further. Its conduction edge passes over up to as many empty levels that are spread over fewer than ten atoms.", "run_times": ["r²SCAN and HSE06 on the channel's crystal in our DFT code (8 atoms): 120 s on 16 vCPUs (Intel Xeon).", "melt, quench and vibrations of the glass with PET-MAD, 6 runs (132 atoms): 1,769 to 4,527 s each on 4 vCPUs (AMD EPYC, Intel Xeon).", "r²SCAN relaxation of the glass in our DFT code, 6 runs (132 atoms): 262 to 813 s each on 16 vCPUs (Intel Xeon).", "levels of the glass in our DFT code, once with HSE06 and twice with dielectric-dependent PBE0, 6 runs (132 atoms): 365 to 1,210 s each on 16 vCPUs (AMD EPYC, Intel Xeon).", "melt and quench of the insulator on the channel with PET-MAD, 10 runs (258 atoms): 641 to 1,588 s each on 16 vCPUs (AMD EPYC, Intel Xeon).", "r²SCAN relaxation of the stack in our DFT code, 10 runs (258 atoms): 166 to 544 s each on 16 vCPUs (AMD EPYC, Intel Xeon)."]}